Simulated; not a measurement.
{"formula": "Ba8In2Bi", "space_group": "C2/m", "property": "a calculation that gave no result", "of": {"calculation": "the spins' linear response", "settings": {"transition": "Curie", "functional": "r2SCAN"}}, "method": {"name": "the spins' linear response, for the crystal as relaxed in r²SCAN", "program": "dft"}, "caution": "The crystal's structure or ground state is in some doubt; see the notes after the results.", "structure": {"cell": {"a": 21.949, "b": 6.012, "c": 8.46, "beta": 107.76}, "sites": [["Ba", "4i", 0.0965, 0, 0.441], ["Ba", "4i", 0.1664, 0, 0.9645], ["Ba", "4i", 0.2905, 0, 0.6842], ["Ba", "4i", 0.4703, 0, 0.2098], ["In", "4i", 0.3186, 0, 0.2962], ["Bi", "2a", 0, 0, 0]], "relaxed_in": "r²SCAN", "starting_structure": "a calculated one from the Alexandria database"}, "ground_state": {"method": "r²SCAN", "program": "dft", "energy_above_hull_meV_per_atom": 36, "magnetic_order": "ferrimagnetic", "kind_of_order_is_decided_in_this_method": false}, "notes_on_the_results": {"notes": ["The calculation in r²SCAN gave no ordering temperature. The response couldn't be completed, as happens where a moment dies on the finer mesh or the state is unstable, so there are no values.", "The remaining notes are on the crystal's structure and ground state.", "The magnetic order is undecided, since a rougher run with opposed spins, which are slight within the atomic spheres, ended near or below parallel spins and wasn't followed up. DFT often gives a metal weak moments that the real one lacks, so this one's may not be real."]}, "run_times": {"this_calculation": ["r²SCAN single point (11 atoms, 36 k-points, spin-polarised, light settings): 21 s on 4 vCPUs (AMD EPYC).", "r²SCAN single point with exchange couplings, stopped by an error (11 atoms, 225 k-points, spin-polarised): 1.7 h on 16 vCPUs (AMD EPYC).", "Together these used 27 vCPU-hours."]}}